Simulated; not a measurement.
{"formula": "Fe2Ni3Ir2", "space_group": "C2/m", "property": "Mössbauer parameters", "of": {"nucleus": "193Ir"}, "method": {"name": "r²SCAN", "program": "dft", "known_error": "These runs use the DFT code's usual PAW data, as the ground state did."}, "notes": ["The hyperfine field rests on the calculated magnetic order, leaves out its orbital and dipolar parts, which can be as large, and isn't given as a value. It has hardly been tested at this nucleus, and may be several times off.", "Spin–orbit coupling is left out, which can move the gradients at and beside Ir. In our tests it moved some heavy elements' by next to nothing, and Bi's in Bi₂Se₃ by over half.", "The gradients are those of the magnetic state, whose order, uneven filling of the orbitals or slight distortion can give a site a gradient or an asymmetry that the structure's symmetry forbids.", "The remaining notes are on the crystal's structure and ground state.", "r²SCAN puts the magnetic metals Cr, Fe and Co too low in energy beside many of their compounds, so one that has been made can seem unstable, most of all where that element is among its competing phases.", "r²SCAN can give a metal moments that are too large, or that the real one lacks, and can choose the wrong order."], "values": {"sites": {"Ir": {"isomer_shift_mm_per_s": 0.73, "quadrupole_splitting_mm_per_s": -0.65, "Vzz_1e21_V_per_m2": -4.19, "asymmetry": 0.06, "Vzz_axis": "at 75° to its shortest bond (to Ni)", "contact_hyperfine_field_T": null}}}, "structure": {"cell": {"a": 8.29, "b": 3.606, "c": 5.762, "beta": 98.18}, "sites": [["Fe", "4i", 0.4266, 0, 0.2717], ["Ni", "2a", 0, 0, 0], ["Ni", "4i", 0.2888, 0, 0.8674], ["Ir", "4i", 0.1408, 0, 0.4224]], "relaxed_in": "r²SCAN", "starting_structure": "a calculated one from the Alexandria database"}, "ground_state": {"method": "r²SCAN", "program": "dft", "energy_above_hull_meV_per_atom": 81, "magnetic_order": "ferromagnetic"}, "notes_on_the_results": {"notes": ["The parameters are for atoms at rest. Velocities are for the γ ray of 73 keV. The splitting has the sign of eQVzz, for the ground level's tabulated quadrupole moment Q of +751 mb (Stone, IAEA, INDC(NDS)-0833, 2021).", "At Ir the calculation gives a contact hyperfine field of −102.6 T, counted as positive along the crystal's net spin moment.", "By Löwdin's projections in the DFT code, Ir's d orbitals hold 8.06 electrons, and dxy + dx²−y² − (dxz + dyz)/2 − dz² is +0.08, with z along the axis of Vzz. These counts move charge from anions to cations, so they compare only between sites with like neighbours, and to about 0.03 electron. A positive imbalance makes Vzz more positive, but uneven p orbitals, which aren't counted, often outweigh it.", "The isomer shift is against Ir metal, from the density at the nucleus by a straight line that is fitted to the measured shifts of 7 sites. So few sites make the known error itself unsure, and five of them are complex ions, which we calculated in salts of our own choice."]}, "run_times": {"this_property": ["r²SCAN single point with electric field gradients (7 atoms, 4,704 k-points, spin-polarised): 2.4 min on 16 vCPUs (Intel Xeon).", "r²SCAN single point with electric field gradients on a coarser k-mesh as a check (7 atoms, 2,400 k-points, spin-polarised): 2.5 min on 16 vCPUs (Intel Xeon).", "r²SCAN single point (7 atoms, 1,120 k-points, spin-polarised): 56 s on 16 vCPUs (AMD EPYC).", "Together these used 94 vCPU-minutes."]}}